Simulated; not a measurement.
{"formula": "NiFe2Br6Cl2", "space_group": "P-3", "property": "effective masses", "method": {"name": "r²SCAN+U+rVV10 without spin–orbit coupling or phonons, as the bare bands' conductivity masses, averaged over each edge's carriers at 300 K", "program": "The DFT code and BoltzTraP2 26.3.1"}, "notes": ["A carrier's mass is the harmonic mean over directions.", "The distance to the next band is the least at one k-point, among the states within 0.1 eV of the edge.", "A density-of-states mass is that of one band with both spins which would hold as many carriers.", "Spin–orbit coupling splits a degenerate valence top, and can make the holes' density-of-states mass lighter.", "The moments are held in their order, which a real crystal may have lost at 300 K. Another order, even of nearly the same energy, can halve or double a heavy mass.", "These masses can depend strongly on the U, and with the same U two codes differed by a quarter in one of our tests. Real carriers in such a crystal may hop as small polarons, which are left out.", "Coordinates of k are in the reciprocal axes of the conventional cell.", "The remaining notes are on the crystal's structure and ground state.", "In our tests on five chlorides and bromides, the gap in r²SCAN with a U was up to 1.5 eV too narrow.", "r²SCAN+U+rVV10 can choose the wrong magnetic order, or give one to a crystal that really has none."], "caution": "Some of these results are doubtful; see the notes after them.", "structure": {"cell": {"a": 6.486, "c": 8.924}, "sites": [["Ni", "1a", 0, 0, 0], ["Fe", "2d", "1/3", "2/3", 0.2539], ["Br", "6g", -0.0103, 0.313, 0.1687], ["Cl", "2d", "1/3", "2/3", 0.4938]], "relaxed_in": "r²SCAN+U+rVV10 (U = 2.4 eV on Ni and 2.5 eV on Fe)", "starting_structure": "a calculated one from the Alexandria database"}, "values": {"electron_mass_mₑ": 9.8, "electron_masses_by_direction_mₑ": {"in the ab plane": 7.1, "along c": 38}, "electron_density_of_states_mass_mₑ": 10, "effective_density_of_conduction_states_at_300_K_per_cm3": 8.5e+20, "conduction_bottom_at": "M", "distance_to_the_next_conduction_band_of_its_spin_eV": 0.02, "distance_to_the_conduction_bottom_of_the_other_spin_eV": 0.58, "hole_mass_mₑ": 2.3, "hole_masses_by_direction_mₑ": {"in the ab plane": 1.6, "along c": 22}, "hole_density_of_states_mass_mₑ": 3.0, "effective_density_of_valence_states_at_300_K_per_cm3": 1.3e+20, "valence_top_at": "Γ", "distance_to_the_next_valence_band_of_its_spin_eV": 0.0, "distance_to_the_valence_top_of_the_other_spin_eV": 0.17}, "ground_state": {"method": "r²SCAN+U+rVV10", "program": "dft", "energy_above_hull_meV_per_atom": 98, "magnetic_order": "ferrimagnetic"}, "notes_on_the_results": {"notes": ["Two bands of one spin meet at the valence top, to within 5 meV.", "HSE06 puts the conduction bottom near k = (0.33, 0.33, 0.33), so the electrons' masses may differ from these."], "on_the_method": {"known_error": "We have no test on magnets or on bands as narrow as its electrons', whose masses depend strongly on the functional and the U, and whose real carriers often hop as small polarons."}}, "run_times": {"this_property": ["r²SCAN+U+rVV10 single point with band energies, 6 runs (11 atoms, 150 k-points, spin-polarised): from 9 s (bands at 38 k-points) to 76 s (bands at 262 k-points) on 16 vCPUs, summing to 4.0 min.", "BoltzTraP2, band interpolation and Boltzmann transport (11 atoms, 22 bands, 594 irreducible k-points): 27 s on 4 vCPUs (Intel Xeon).", "Together these used 66 vCPU-minutes."]}}